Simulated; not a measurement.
{"formula": "AlSiP", "space_group": "P3m1", "property": "lattice thermal conductivity", "of": {"temperature_K": 600}, "method": {"name": "the phonons' Boltzmann equation with three-phonon, four-phonon and isotope scattering, and wave-like tunnelling between branches, on forces from r²SCAN", "program": "The DFT code, phono3py 4.13 and FourPhonon 1.3, with our own scripts for the force constants", "known_error": "In our test of r²SCAN near 300 K on 44 crystals that are bonded in three dimensions, it lay typically 13% above single crystals' measured values and 50% above polycrystals', and one in ten was off by a factor of 2."}, "notes": ["The crystal is taken as perfectly ordered, and any mixing of its elements on one kind of site, as in a solid solution, would usually lower the conductivity, and greatly if their masses differ widely.", "The conductivity is a mean over directions, for the perfect lattice as it is at 0 K, whether or not that survives to this temperature.", "The force constants were fitted to the forces in 186 randomly displaced supercells, with Born charges found by perturbation theory with r²SCAN.", "The strongest bonds set the cubic forces' share, which says little of a loosely held atom.", "The carriers' medians are weighted by the heat that each mode carries, and that of the free path needn't be the product of the other two. These medians follow whichever modes still carry the heat, so more scattering can raise them.", "Branches are counted from the lowest at each wavevector.", "The phonons' mesh has 2,023 wavevectors, and a listed mode's share of the heat is that of all its equivalent wavevectors together. The modes nearest Γ also stand for the longer waves that the mesh misses, so their shares, and those of the lowest frequencies, depend on the mesh.", "Tunnelling between branches is in the conductivity, and is left out of the shares of the heat and of the medians.", "The grains' walls are taken to scatter every phonon. The values by axis within one grain have the bulk crystal's tunnelling.", "An element's sites are numbered in the order in which the structure lists them.", "Wavevectors q are in the reciprocal axes of the conventional cell.", "The remaining notes are on the crystal's structure and ground state.", "The gap in r²SCAN is typically 20 to 30% too narrow, by our tests."], "structure": {"cell": {"a": 3.865, "c": 9.527}, "sites": [["Al", "1a", 0, 0, 0], ["Al", "1b", "1/3", "2/3", 0.3331], ["Si", "1a", 0, 0, 0.7401], ["Si", "1c", "2/3", "1/3", 0.6586], ["P", "1b", "1/3", "2/3", 0.0863], ["P", "1c", "2/3", "1/3", 0.4181]], "relaxed_in": "r²SCAN", "starting_structure": "a calculated one from the Alexandria database"}, "values": {"conductivity_W_per_m_K": 39, "conductivity_by_axis_W_per_m_K": {"a": 41, "b": 41, "c": 35}, "isotopically_pure_conductivity_W_per_m_K": 39, "conductivity_in_100_nm_grains_W_per_m_K": 19, "conductivity_by_axis_within_one_100_nm_grain_W_per_m_K": {"a": 21, "b": 21, "c": 16}, "frequency_below_which_heat_is_carried_in_100_nm_grains_cm-1": {"50%": 147, "90%": 265}, "percent_of_heat_by_the_lowest_three_branches_in_100_nm_grains": 45, "lattice_thermal_diffusivity_mm2_per_s": 20, "isochoric_heat_capacity_MJ_per_m3_K": 1.91, "heat_carriers": {"median_free_path_nm": 85, "median_speed_km_per_s": 4.4, "median_lifetime_ps": 19, "percent_of_heat_capacity_that_carries_half_the_heat": 2.1}, "frequency_below_which_heat_is_carried_cm-1": {"50%": 101, "90%": 212}, "percent_of_heat_by_frequency_cm-1": {"0 to 50": 14, "50 to 100": 35, "100 to 150": 22, "150 to 200": 17, "200 to 250": 6, "250 to 300": 2, "over 300": 4}, "percent_of_heat_by_branch": {"1": 25, "2": 21, "3": 18, "4": 7, "5": 6, "6": 7, "7 to 18": 16}, "modes_that_carry_the_most_heat": [{"branch": 3, "at": "q = (1/17, 0, 0)", "equivalent_wavevectors": 6, "frequency_cm-1": 51, "speed_km_per_s": 8.7, "lifetime_ps": 95, "percent_of_heat": 3.5}, {"branch": 3, "at": "q = (1/17, 0, 1/7)", "equivalent_wavevectors": 6, "frequency_cm-1": 61, "speed_km_per_s": 7.8, "lifetime_ps": 120, "percent_of_heat": 3.0}, {"branch": 1, "at": "q = (1/17, 0, 0)", "equivalent_wavevectors": 6, "frequency_cm-1": 26, "speed_km_per_s": 4.6, "lifetime_ps": 210, "percent_of_heat": 2.2}, {"branch": 2, "at": "q = (1/17, 0, 0)", "equivalent_wavevectors": 6, "frequency_cm-1": 29, "speed_km_per_s": 5.0, "lifetime_ps": 170, "percent_of_heat": 2.0}, {"branch": 3, "at": "q = (0, 1/17, 1/7)", "equivalent_wavevectors": 6, "frequency_cm-1": 67, "speed_km_per_s": 8.5, "lifetime_ps": 59, "percent_of_heat": 1.7}, {"branch": 1, "at": "q = (0, 1/17, 1/7)", "equivalent_wavevectors": 6, "frequency_cm-1": 31, "speed_km_per_s": 4.0, "lifetime_ps": 200, "percent_of_heat": 1.4}, {"branch": 1, "at": "q = (1/17, 1/17, 1/7)", "equivalent_wavevectors": 12, "frequency_cm-1": 52, "speed_km_per_s": 5.0, "lifetime_ps": 80, "percent_of_heat": 1.4}, {"branch": 3, "at": "q = (1/17, 1/17, 1/7)", "equivalent_wavevectors": 12, "frequency_cm-1": 94, "speed_km_per_s": 8.1, "lifetime_ps": 30, "percent_of_heat": 1.3}], "heat_capacity_weighted_anharmonic_linewidth_percent_of_frequency": 0.74, "cubic_forces_at_classical_thermal_displacements_percent_of_harmonic": 21, "four_phonon_percent_of_heat_carrying_phonons_scattering": 15, "tunnelling_percent_of_conductivity": 1}, "ground_state": {"method": "r²SCAN", "program": "dft", "energy_above_hull_meV_per_atom": 58, "magnetic_order": "none"}, "notes_on_the_results": {"notes": ["The conductivity would be 20% higher without four-phonon scattering, and 2% lower in the relaxation-time approximation.", "Our own correction for the longest sound waves, which phono3py's mesh samples poorly, gives 9% of the conductivity.", "By the fitted force constants, the lowest optical mode at Γ is 100 cm⁻¹, moving the atoms mostly perpendicular to c, with 45% of its kinetic energy on P (35% on P1 and 11% on P2), 40% on Al (32% on Al1) and 15% on Si; and the lowest mode of the waves that double the cell, at A, is 66 cm⁻¹, moving the atoms mostly perpendicular to c, with 51% of its kinetic energy on Si (27% on Si2 and 25% on Si1), 27% on P (27% on P2) and 22% on Al (21% on Al2).", "A separate calculation of its harmonic spectrum, by frozen waves, found no imaginary mode at its own wavevectors."]}, "run_times": {"this_property": ["Drawing of randomly displaced supercells: 1 s on 4 vCPUs (Intel Xeon).", "r²SCAN single point, 176 runs: from 7 s (18 atoms, 18 k-points) to 22 s (30 atoms, 12 k-points) on 4 vCPUs (AMD EPYC), summing to 38 min.", "r²SCAN single point, 14 runs: from 5 s (18 atoms, 48 k-points) to 11 s (30 atoms, 20 k-points) on 16 vCPUs (AMD EPYC), summing to 1.9 min.", "r²SCAN DFPT permittivity and Born charges with their ground state (6 atoms, 144 k-points, 576-point k-mesh for the density and further k-points of its own for the field's response): 49 s on 4 vCPUs (AMD EPYC).", "phono3py and FourPhonon, phonon Boltzmann transport with three-phonon scattering and randomly sampled four-phonon processes, after a fit of force constants to given forces (6 atoms, 2,023 three-phonon q-points): 3.6 min on 16 vCPUs (AMD EPYC).", "Together these used 4.1 vCPU-hours."]}}